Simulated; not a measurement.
{"formula": "RbCuFe(PO4)2", "space_group": "P2_1/c", "property": "refractive index and optical absorption", "method": {"name": "r²SCAN+U by independent particles, moved to HSE06's gap, without excitons, local fields, phonons or spin–orbit coupling", "program": "dft", "known_error": "We have no test on magnets, and in our tests on 54 other crystals with direct gaps over 1.2 eV, it missed the refractive index measured below the gap by 3% on average."}, "notes": ["The onsets share the error of HSE06's gap. In our tests on 44 magnetic insulators of 3d metals, HSE06 missed the measured gap, mostly an edge of absorption, by 0.7 eV on average, and was usually too wide.", "The remaining notes are on the crystal's structure and ground state.", "r²SCAN+U can choose the wrong magnetic order, or give one to a crystal that really has none."], "caution": "Some of these results are doubtful; see the notes after them.", "structure": {"cell": {"a": 8.099, "b": 9.92, "c": 9.229, "beta": 116.34}, "sites": [["Rb", "4e", 0.1572, 0.1348, 0.0752], ["Cu", "4e", 0.4246, 0.1194, 0.5575], ["Fe", "4e", 0.229, 0.6239, 0.2455], ["P", "4e", 0.1219, 0.5883, 0.8577], ["P", "4e", 0.4944, 0.1585, 0.8607], ["O", "4e", 0.0311, 0.51, 0.2466], ["O", "4e", 0.1025, 0.71, 0.7496], ["O", "4e", 0.1066, 0.6313, 0.0101], ["O", "4e", 0.312, 0.5214, 0.9025], ["O", "4e", 0.3406, 0.6101, 0.489], ["O", "4e", 0.3569, 0.2377, 0.8983], ["O", "4e", 0.3946, 0.0374, 0.7448], ["O", "4e", 0.4505, 0.7433, 0.7553]], "relaxed_in": "r²SCAN+U (U = 2.5 eV on Fe)", "starting_structure": "a measured one from the Crystallography Open Database"}, "values": {"refractive_index_at_long_wavelengths": 1.73, "electronic_permittivity": 3.0, "refractive_index_at_589_nm": 1.77, "refractive_index_at_589_nm_by_polarisation": {"at 8° from a": 1.71, "along b": 1.77, "nearly perpendicular to the ab plane": 1.81}, "birefringence_at_long_wavelengths": 0.088, "birefringence_at_589_nm": 0.102, "abbe_number": 28, "onset_of_direct_absorption_at_1_per_μm_eV": 3.85, "onset_above_band_gap_eV": 0.01, "onset_of_direct_absorption_at_10_per_μm_eV": 4.16, "direct_absorption_at_589_nm_per_μm": 0, "efficiency_of_an_ideal_solar_cell_0.5_μm_thick_by_direct_absorption_percent": 0.1}, "ground_state": {"method": "r²SCAN+U", "program": "dft", "energy_above_hull_meV_per_atom": 0, "magnetic_order": "antiferromagnetic"}, "notes_on_the_results": {"notes": ["Every transition is moved up by 2.13 eV, which makes the least direct gap 3.85 eV, as in HSE06. That is also its band gap, to within 0.02 eV.", "The transition across r²SCAN+U's least direct gap is weak: its Kane energy 2|p|²/m is 0.02 eV, as a mean over polarisations. Several states lie at each end, and the Kane energy is summed over those at one end. No transition at that point up to 3.0 eV higher has a mean Kane energy of 1 eV.", "The polarisations' onsets lie close together: their spread, from where one reaches 1 per μm to where all do, is 0.01 eV.", "Up to 11 eV, the mean ε₂, smoothed by 0.1 eV, has peaks of 1.1 at 4.7 eV and 2.0 at 5.6 eV.", "The shift exceeds the gap that it corrects, so the strength of the absorption near the edge is uncertain. Where that absorption is strong, the index is uncertain too, even at long wavelengths. In a magnet one shift for all transitions is crude, and those within an ion's own shell, which colour many such crystals, are missing.", "The remaining notes are on the crystal's structure and ground state.", "The crystal has moments on Cu, which has no U, and in our tests on such compounds the gap in r²SCAN+U was typically a third of HSE06's."]}, "run_times": {"this_property": ["HSE06 single point with band energies (104 atoms, 4 k-points, bands at 2 k-points, spin-polarised): 2.4 min on 32 vCPUs (AMD EPYC).", "r²SCAN+U single point with independent-particle optics (104 atoms, 36 k-points, 18-point k-mesh for the optics, 739 bands, k·p interpolation between the k-points, spin-polarised): 7.0 min on 16 vCPUs (AMD EPYC).", "r²SCAN+U single point with independent-particle optics (104 atoms, 36 k-points, 1 k-point for the optics, 182 empty bands, spin-polarised): 13 min on 16 vCPUs (AMD EPYC).", "Together these used 6.7 vCPU-hours."]}}